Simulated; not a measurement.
{"formula": "LaIn3", "space_group": "Pm-3m", "property": "sound speeds, the Debye temperature, and rough estimates of the thermal conductivity", "method": {"name": "Christoffel's equation for sound, starting from the crystal as relaxed in PBE+D3", "program": "dft", "run_in": "PBE+D3", "by_quantity": ["Debye temperature, longitudinal speed of sound, transverse speed of sound: PBE+D3, from the elastic constants"], "in_general": "The elastic constants, from strained cells in the ground state's own method, give the speeds and the Debye temperature. Cahill's model gives the conductivity of a glass, and Slack's formula a rough one for the crystal, with no scattering calculated and the anharmonicity guessed from Poisson's ratio. In our test on 51 measured crystals, with r²SCAN's elastic constants, Slack's was typically off by a factor of 2.6, either way. The ground state's own program gives the stresses. Our own scripts fit the elastic constants to them, and apply the published formulas."}, "structure": {"cell": {"a": 4.725}, "sites": [["La", "1a", 0, 0, 0], ["In", "3c", 0, 0.5, 0.5]], "relaxed_in": "PBE+D3", "starting_structure": "a calculated one from the Materials Project"}, "values": {"longitudinal_sound_speed_of_a_polycrystal_in_km/s": 3.6, "shear_sound_speed_of_a_polycrystal_in_km/s": 2.04, "Debye_mean_of_the_sound_speeds_in_km/s": 2.26, "highest_sound_speed_in_any_direction_in_km/s": 3.68, "lowest_sound_speed_in_any_direction_in_km/s": 1.88, "acoustic_impedance_of_a_polycrystal_in_MRayl": 27.4, "Debye_temperature_from_the_elastic_constants_in_K": 226, "least_lattice_thermal_conductivity_at_300_K_by_Cahill's_model_in_W/(m_K)": 0.46, "lattice_thermal_conductivity_at_300_K_by_Slack's_formula_in_W/(m_K)": null}, "notes_on_the_results": {"notes": ["Sound, from the elastic constants by the DFT code's PBE+D3: in a polycrystal 3.60 km/s lengthwise and 2.04 in shear, from a bulk modulus of 56.4 GPa, a shear modulus of 31.5 GPa and a density of 7.61 g/cm³. Its acoustic impedance is 27.4 MRayl.", "The three waves' speeds in km/s are 3.48, 2.15 and 2.15 along a. Over all directions they range from 1.88 to 3.68.", "Debye temperature: 226 K, from a mean speed of 2.26 km/s, which is over the single crystal's directions and weights the slowest waves most.", "Cahill's model gives 0.46 W/(m K) at 300 K for the conductivity that its lattice would have as a glass, which is roughly the least that it could have.", "In PBE+D3 it is a metal, whose electrons carry and scatter heat, so Slack's estimate is left out."]}, "run_times": {"this_calculation": ["PBE+D3 relaxation in a fixed cell for the elastic constants, 2 runs (4 atoms, 16×16×16 k-mesh, 1 step): 9 s each on 16 vCPUs (Intel Xeon)."]}}